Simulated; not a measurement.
{"formula": "BaYZn3GaO7", "space_group": "P6_3mc", "property": "Seebeck coefficient against doping and temperature", "of": {"carriers": "electrons"}, "method": {"name": "Boltzmann equation at a constant relaxation time, on HSE06's bands with spin–orbit coupling, as our own script fitted them to its levels and r²SCAN's", "program": "The DFT code and BoltzTraP2 26.3.1", "known_error": "In our only tests with gaps over 1 eV in r²SCAN, on three oxides and TiCoSb, whose gaps reach 2.2 eV, it fell short of all 14 measured coefficients, typically by a third. Our checks add no k-points between the lines that a note describes, so a value can occasionally be off by several times what they show, above all where many bands cross near an edge, as in a supercell."}, "notes": ["Each mass is that of one parabolic band with as many electrons and the same conductivity or Seebeck coefficient.", "The values without an axis are for grains of all orientations side by side.", "While one sign of carrier conducts, the coefficient depends on how the relaxation time changes with energy, and not on its length. The second set of values has scattering in proportion to the density of states, which in doped crystals missed measurements by more, nearly always falling short, and sometimes had the wrong sign.", "The highest power factor is sought among the dopings of 10¹⁷ to 10²¹ per cm³ that give the coefficient the carriers' own sign, and leave the Fermi level within 0.5 eV of the gap.", "Doping only moves the Fermi level in the static crystal's bands, which is crude at 10²¹ per cm³. Phonon drag and polarons are left out, and whether the crystal can be so doped or so heated isn't calculated.", "The remaining notes are on the crystal's structure and ground state.", "The gap in r²SCAN is typically 20 to 30% too narrow, by our tests."], "caution": "Some of these results are doubtful; see the notes after them.", "values": {"net_doping_per_cm3": [1e+18, 1e+19, 1e+20, 1e+21], "seebeck_coefficient_microvolt_per_K": {"300 K": [-356, -170, -48, null], "600 K": [-446, -252, -93, null], "900 K": [-500, -304, -130, null]}, "seebeck_coefficient_with_scattering_by_density_of_states_microvolt_per_K": {"300 K": [-311, -132, -28, null], "600 K": [-398, -207, -59, null], "900 K": [-449, -255, -88, null]}, "seebeck_coefficient_by_axis_microvolt_per_K": {"a": {"300 K": [-356, -170, -49, null], "600 K": [-446, -252, -93, null], "900 K": [-500, -304, -129, null]}, "c": {"300 K": [-356, -170, -48, null], "600 K": [-446, -252, -92, null], "900 K": [-500, -304, -130, null]}}, "conductivity_over_relaxation_time_1e18_per_ohm_m_s": {"300 K": [0.081, 0.8, 7.4, null], "600 K": [0.078, 0.78, 7.3, null], "900 K": [0.076, 0.75, 7.2, null]}, "conductivity_over_relaxation_time_by_axis_1e18_per_ohm_m_s": {"a": {"300 K": [0.081, 0.81, 7.5, null], "600 K": [0.079, 0.78, 7.4, null], "900 K": [0.076, 0.76, 7.2, null]}, "c": {"300 K": [0.079, 0.79, 7.3, null], "600 K": [0.077, 0.77, 7.2, null], "900 K": [0.075, 0.74, 7.1, null]}}, "fermi_level_above_the_conduction_band_bottom_eV": {"300 K": [-0.04, 0.04, 0.22, null], "600 K": [-0.14, -0.01, 0.21, null], "900 K": [-0.26, -0.07, 0.19, null]}, "conductivity_mass_in_electron_masses": {"300 K": [0.35, 0.35, 0.38, null], "600 K": [0.36, 0.36, 0.38, null], "900 K": [0.37, 0.37, 0.39, null]}, "seebeck_mass_in_electron_masses": {"300 K": [0.34, 0.34, 0.35, null], "600 K": [0.35, 0.35, 0.35, null], "900 K": [0.35, 0.35, 0.36, null]}, "highest_power_factor_over_relaxation_time_1e10_W_per_m_K2_s": {"300 K": 2.4, "600 K": 6.7, "900 K": 12}, "doping_at_that_power_factor_per_cm3": {"300 K": 2e+19, "600 K": 5e+19, "900 K": 9e+19}, "seebeck_coefficient_at_that_power_factor_microvolt_per_K": {"300 K": -128, "600 K": -135, "900 K": -134}, "gap_of_these_bands_eV": 4.02}, "structure": {"cell": {"a": 6.336, "c": 10.304}, "sites": [["Ba", "2b", "1/3", "2/3", 0], ["Y", "2b", "1/3", "2/3", 0.3488], ["Zn", "6c", 0.1708, 0.8292, 0.6643], ["Ga", "2a", 0, 0, 0.4137], ["O", "2a", 0, 0, 0.2326], ["O", "6c", 0.1588, 0.8412, 0.4719], ["O", "6c", 0.4929, 0.5071, 0.2144]], "relaxed_in": "r²SCAN", "starting_structure": "a calculated one from the Materials Project"}, "ground_state": {"method": "r²SCAN", "program": "dft", "energy_above_hull_meV_per_atom": 0, "magnetic_order": "none"}, "notes_on_the_results": {"notes": ["The bands are r²SCAN's, corrected by a fit to HSE06's own levels at 34 k-points. Near the edges the fit misses a point that is left out of it by about 1 meV, on average.", "The bands have a gap of 4.02 eV, against a gap of 2.85 eV in r²SCAN with spin–orbit coupling.", "Within 0.3 eV of their bottom, the conduction bands have minima at Γ (one valley).", "The sums count the calculated bands' states within 1.2 eV of the band edges, with BoltzTraP2's limit on the Fermi function's argument (fd._FD_XMAX) set to 60. For the second set, our script finds the mean squared velocity at each energy in bins of 0.005 meV, on up to eight randomly shifted k-meshes.", "BoltzTraP2 interpolated the bands from 108 k-points that symmetry leaves distinct, and misses further points near the edges by about 1 meV. The crystal's lattice planes lie up to 10.3 Å apart, so each k-point near a band edge was put on a line of 16 across the zone, at right angles to those planes. As a check, the sums were repeated with lines of half as many, and with a Fourier series that is smoother from one line to the next, each time with other random shifts. That changes the given tables of Seebeck coefficients and conductivities by 3% or less, with a coefficient's size taken as at least 86 μV/K and at most 500.", "A null Seebeck coefficient at one doping is where the Fermi level would lie over 0.5 eV beyond the gap, which wasn't calculated."]}, "run_times": {"this_property": ["r²SCAN+SOC single point with band energies, 5 runs (26 atoms, 48 k-points): from 24 s (bands at 6 k-points) to 40 s (bands at 27 k-points) on 16 vCPUs (AMD EPYC), summing to 2.3 min.", "Gaussian-process model of a hybrid's correction to the bands, 3 runs: 2 s each on 4 vCPUs (AMD EPYC), summing to 6 s.", "HSE06+SOC single point with band energies, 5 runs (26 atoms, 18 k-points, light settings): from 2.5 min to 4.1 min (both of those: bands at 6 k-points) on 32 vCPUs, summing to 15 min.", "r²SCAN+SOC single point with band energies (26 atoms, 48 k-points, bands at 73 k-points): 8.5 min on 16 vCPUs (Intel Xeon).", "BoltzTraP2, band interpolation and Boltzmann transport, 3 runs (26 atoms, 36 bands): from 32 s (68 irreducible k-points) to 45 s (108 irreducible k-points) on 4 vCPUs (AMD EPYC), summing to 1.8 min.", "BoltzTraP2, band interpolation and search for valleys (26 atoms, 36 bands, 41 irreducible k-points): 3 s on 4 vCPUs (AMD EPYC).", "Together these used 11 vCPU-hours."]}}